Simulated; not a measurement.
{"formula": "PbMnTeO6", "space_group": "P312", "property": "band gap", "method": {"name": "HSE06, without phonons or spin–orbit coupling, but for the values that name the coupling", "program": "dft", "known_error": "In our tests on 44 magnetic insulators of 3d metals, HSE06 missed the measured gap, mostly an edge of absorption, by 0.7 eV on average, and was usually too wide."}, "notes": ["Whether the gap is direct is judged in the zone of the magnetic cell, which is twice as large as the crystal's primitive cell and folds its bands.", "Excitations within a partly filled d shell can absorb light far below this gap.", "That is with the moments along c, and is only an estimate, since a magnet's band edges may be other states in the two methods.", "The remaining notes are on the crystal's structure and ground state.", "r²SCAN+U can choose the wrong magnetic order, or give one to a crystal that really has none."], "structure": {"cell": {"a": 5.104, "c": 5.441}, "sites": [["Pb", "1a", 0, 0, 0], ["Mn", "1d", "1/3", "2/3", 0.5], ["Te", "1f", "2/3", "1/3", 0.5], ["O", "6l", 0.0032, 0.3818, 0.6968]], "relaxed_in": "r²SCAN+U (U = 1.7 eV on Mn)", "starting_structure": "a calculated one from the Alexandria database"}, "values": {"band_gap_eV": 2.57, "gap_type": "indirect", "least_direct_gap_eV": 3.01, "band_gap_with_spin_orbit_eV": 2.47, "sizes_of_the_largest_moments_within_atomic_spheres_μB": {"Mn": 2.65}}, "ground_state": {"method": "r²SCAN+U", "program": "dft", "energy_above_hull_meV_per_atom": 0, "band_gap_eV": 1.75, "band_gap_with_spin_orbit_eV": 1.65, "magnetic_order": "antiferromagnetic"}, "notes_on_the_results": {"notes": ["The gap with spin–orbit coupling is HSE06's, less the 0.10 eV that the coupling takes from the gap in r²SCAN+U on this structure."]}, "run_times": {"this_property": ["HSE06 single point with band energies (18 atoms, 32 k-points, bands at 1 k-point, spin-polarised): 84 s on 16 vCPUs (Intel Xeon)."]}}